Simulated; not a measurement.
{"material": "amorphous Si₆₃Al₃₇ oxynitride with 37% N", "nominal_atomic_percent": {"Al": 14.62, "N": 22.38, "O": 38.12, "Si": 24.88}, "how_its_cells_were_made": "The learned potential PET-MAD-S 1.6 cooled 6 melts of about 101 atoms (starting temperature 3900 to 4200 K) at 85 to 92 K/ps, with its pressure corrected to DFT's, to 45% of their starting temperature, and then to 300 K in a few ps. VASP, in r²SCAN+rVV10 without spin, then relaxed each glass's atoms and volume at 0 K. Springs kept the hot anions from pairing. So fast a quench leaves more disorder than a real glass has, and the composition may really crystallise or unmix.", "cell": "Number 1 of 6. One cell's values scatter about the glass's.", "atoms_in_the_cell": {"Al": 14, "N": 22, "O": 38, "Si": 25}, "structure": {"method": "A learned potential's quench, last relaxed in r²SCAN+rVV10 by our DFT code.", "cubic_cell_side_angstrom": 10.489, "positions_angstrom": {"Al": [[1.66, 1.98, 8.26], [8.6, 0.84, 5.7], [8.71, 6.22, 5.88], [6.06, 5.74, 1.51], [7.1, 1.76, 8.51], [4.64, 2.77, 10.48], [6.54, 8.28, 6.73], [0.16, 10.16, 9.34], [5.67, 8.38, 1.62], [0.25, 5.25, 4.13], [8.13, 7.52, 2.1], [5.69, 0.78, 5.9], [0.27, 10.18, 1.66], [9.91, 3.02, 9.56]], "N": [[2.4, 4.99, 10.36], [5.56, 2.66, 8.95], [7.82, 5.43, 1.81], [10.4, 4.8, 2.3], [1.6, 6.17, 7.93], [2.74, 3.76, 1.99], [6.23, 4.6, 3.9], [1.58, 2.03, 6.42], [2.08, 5.52, 3.99], [3.59, 3.07, 4.61], [10.05, 7.51, 5.49], [4.3, 1.56, 6.79], [6.28, 7.16, 2.84], [3.15, 8.35, 4.06], [0.88, 2.98, 3.85], [9.33, 4.69, 10.15], [2.99, 0.11, 4.98], [0.72, 9.37, 3.27], [0.39, 4.56, 5.87], [0.32, 8.79, 8.05], [9.12, 5.6, 7.57], [8.56, 2.98, 2.92]], "O": [[1.36, 9.96, 0.25], [5.11, 9.79, 2.4], [2.28, 0.29, 8.59], [7.54, 0.83, 1.52], [0.43, 2.79, 0.76], [8.01, 0.48, 4.12], [6.83, 5.55, 9.13], [5.54, 7.06, 0.31], [5.5, 3.91, 6.41], [4.06, 10.08, 0.13], [8.17, 8.72, 7.11], [9.82, 9.94, 5.63], [0.68, 3.71, 8.44], [5.3, 9.39, 5.9], [9.44, 2.29, 5.8], [4.83, 1.78, 1.37], [4.93, 4.54, 0.81], [2.67, 8.28, 9.3], [6.94, 6.86, 5.61], [10.49, 1.39, 9.0], [8.28, 3.12, 8.62], [4.26, 6.02, 8.73], [5.87, 7.93, 8.26], [2.72, 0.27, 2.32], [9.5, 9.97, 0.31], [3.72, 6.44, 2.16], [8.79, 5.32, 4.36], [5.97, 1.94, 4.61], [7.21, 0.93, 6.85], [2.86, 8.36, 6.76], [7.43, 0.34, 9.47], [8.72, 8.51, 3.38], [9.99, 1.18, 2.35], [9.55, 7.14, 1.11], [4.49, 6.36, 4.8], [3.26, 3.84, 7.94], [2.77, 2.4, 10.07], [7.29, 8.8, 0.94]], "Si": [[3.41, 5.13, 1.24], [2.72, 9.82, 9.79], [3.04, 1.71, 5.66], [1.93, 3.43, 0.54], [5.3, 3.39, 4.83], [9.74, 8.65, 6.76], [0.41, 2.89, 5.57], [7.86, 4.48, 3.25], [7.87, 10.23, 0.38], [2.84, 5.25, 8.71], [6.02, 6.32, 4.29], [0.31, 5.07, 7.45], [4.21, 0.34, 1.61], [9.44, 5.52, 1.11], [3.22, 6.68, 3.79], [9.98, 8.78, 4.29], [5.64, 6.67, 9.18], [3.62, 9.11, 5.56], [8.35, 1.31, 2.82], [2.33, 9.8, 3.6], [10.28, 3.07, 2.47], [8.28, 4.86, 8.85], [2.4, 3.83, 3.66], [1.81, 7.88, 7.95], [4.69, 3.04, 7.57]]}}, "density": {"method": "The volume that VASP's r²SCAN+rVV10 gave after the learned potential's quench.", "known_error": "It was 4% from the measured density (root mean square) in 45 oxide glasses and dense films.", "g_per_cm3": 2.87}, "thermal_conductivity": {"method": "Calculated by the harmonic theory of Allen and Feldman, in r²SCAN+rVV10 without spin, by our plane-wave PAW DFT code. That relaxed the cell's atoms again at its volume, to 0.003 eV/Å, and found its force constants by perturbation theory, at 500 eV and Γ. They were interpolated to 4×4×4 wavevectors, with the long-ranged forces of the Born charges. A mode's diffusivity sums its couplings to the others by the heat flux, and we gave that sum's delta function a Gaussian's standard deviation of 1.6 meV, which is four spacings of the lower half of the modes. The modes have Bose–Einstein statistics, and the structure is frozen at every temperature. Anharmonicity, the long free paths of sound waves, any electrons' heat and a film's interfaces are left out.", "known_error": "It usually reads low, and it failed its check on films. For about 55 bulk oxide glasses at room temperature, it gave a median 0.8 of the measured value, and 0.65 to 1.1 for eight in ten. About a quarter of those were measured as diffusivities, which we multiplied by our own heat capacities. For 19 oxide and nitride films the median was 0.8 too, but that range was 0.5 to 1.6, and it predicted the changes between one laboratory's films no better than assuming none. In–Zn and In–Ga–Zn oxides read 0.45 to 0.75, and no oxide of Hf or Zr could be checked. Other temperatures are nearly unchecked, and the cold values can be much lower still, as Si₃N₄'s was at 100 K.", "at_300_k_w_per_m_k": 1.21, "along_x_y_and_z_at_300_k_w_per_m_k": [1.26, 1.13, 1.25], "by_temperature_w_per_m_k": {"100 K": 0.484, "150 K": 0.751, "200 K": 0.953, "250 K": 1.1, "300 K": 1.21, "400 K": 1.36, "500 K": 1.45, "600 K": 1.51}}, "dielectric_response": {"method": "Perturbation theory in r²SCAN+rVV10 by our DFT code, on a shifted 2×2×2 mesh, with the ions' part from the harmonic modes at Γ. One soft mode can dominate that part in a cell.", "known_error": "These weren't themselves checked against measurements. In 356 oxide cells both constants were a median 2% above those of a method in VASP, whose static constant erred by about 25% against measured oxides. That one was 1.6 to 1.8 times too high for five of nine films with much La or Zr, and only 0.4 to 0.6 of the four highest measured constants, those of Nb₂O₅, SrTa₂O₆, LaLuO₃ and a bismuth borate.", "electronic_dielectric_constant": 3.05, "static_dielectric_constant": 7.8, "mean_born_charges_e": {"Al": 2.86, "N": -2.2, "O": -1.86, "Si": 3.16}}, "run_times": ["r²SCAN+rVV10 relaxation, perturbation theory with a field and Allen–Feldman sums in our DFT code (99 atoms): 345 s on 16 vCPUs (AMD EPYC)."]}